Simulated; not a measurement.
{"formula": "C15H17N3OS", "space_group": "P-1", "property": "spin–orbit splittings at the band edges", "method": {"name": "r²SCAN with spin–orbit coupling", "program": "dft", "known_error": "In our tests on 11 semiconductors with no atom heavier than tellurium, r²SCAN's split-off energies were typically 5% under the measured ones (in Carrier and Wei, arXiv:cond-mat/0403409), while its gaps are usually too narrow, and its spin splittings have had only one test against measurement (Sakano et al., arXiv:1205.3005)."}, "notes": ["The bands, and so the gap, were made self-consistent with spin–orbit coupling, with no atom moved.", "The crystal has an inversion, which with time reversal keeps every level twofold, so no band's spins are split.", "Coordinates of k are in the reciprocal axes of the conventional cell.", "The remaining notes are on the crystal's structure and ground state.", "In a crystal of molecules, the gap in r²SCAN+rVV10 was typically 35 to 45% narrower than by G₀W₀ in our tests."], "structure": {"cell": {"a": 5.576, "b": 9.771, "c": 12.614, "alpha": 86.18, "beta": 85.51, "gamma": 83.59}, "sites": [["C", "2i", 0.03, 0.158, 0.0687], ["C", "2i", 0.0096, 0.7268, 0.0093], ["C", "2i", 0.072, 0.4185, 0.863], ["C", "2i", 0.102, 0.9295, 0.2147], ["C", "2i", 0.123, 0.9915, 0.7863], ["C", "2i", 0.1613, 0.3955, 0.2346], ["C", "2i", 0.1579, 0.8795, 0.8584], ["C", "2i", 0.1642, 0.2694, 0.4198], ["C", "2i", 0.2269, 0.6485, 0.0267], ["C", "2i", 0.2468, 0.2712, 0.3011], ["C", "2i", 0.2465, 0.1279, 0.4709], ["C", "2i", 0.2547, 0.0803, 0.0729], ["C", "2i", 0.2926, 0.967, 0.1447], ["C", "2i", 0.264, 0.3828, 0.4748], ["C", "2i", 0.3529, 0.7463, 0.2958], ["H", "2i", 0.0348, 0.7149, 0.5721], ["H", "2i", 0.1795, 0.0453, 0.431], ["H", "2i", 0.1877, 0.1814, 0.2671], ["H", "2i", 0.1828, 0.1204, 0.5549], ["H", "2i", 0.2116, 0.3778, 0.5601], ["H", "2i", 0.1989, 0.4852, 0.4419], ["H", "2i", 0.2696, 1.0201, 0.7306], ["H", "2i", 0.3342, 0.8204, 0.8585], ["H", "2i", 0.3283, 0.6596, 0.3527], ["H", "2i", 0.4026, 0.1092, 0.0184], ["H", "2i", 0.409, 0.6501, 0.9915], ["H", "2i", 0.4318, 0.7088, 0.2197], ["H", "2i", 0.4444, 0.1112, 0.4652], ["H", "2i", 0.4448, 0.2603, 0.2916], ["H", "2i", 0.4687, 0.9079, 0.1442], ["H", "2i", 0.4749, 0.8124, 0.3263], ["H", "2i", 0.462, 0.3715, 0.4646], ["O", "2i", 0.1186, 0.8186, 0.2861], ["N", "2i", 0.1771, 0.316, 0.9208], ["N", "2i", 0.1705, 0.5561, 0.1086], ["N", "2i", 0.3022, 0.4531, 0.1621], ["S", "2i", 0.1444, 0.5349, 0.7591]], "relaxed_in": "r²SCAN+rVV10", "starting_structure": "a measured one from the Crystallography Open Database"}, "values": {"r²SCAN_gap_without_the_coupling_eV": 2.68, "r²SCAN_gap_with_the_coupling_eV": 2.68, "valence_top_at": "zone-boundary point k = (0, 0.5, 0)", "conduction_bottom_at": "zone-boundary point k = (0.5, 0.5, 0.5)", "valence_spin_splitting_meV": 0, "valence_spin_splitting_coefficient_α_eV_Å": 0, "conduction_spin_splitting_meV": 0, "conduction_spin_splitting_coefficient_α_eV_Å": 0}, "ground_state": {"method": "r²SCAN+rVV10", "program": "dft", "energy_above_hull_meV_per_atom": 213, "magnetic_order": "none"}, "notes_on_the_results": {"notes": ["Without the coupling, neither edge is a threefold level that lies clear of the other bands, so no split-off energy is given.", "The remaining notes are on the crystal's structure and ground state.", "Its volume ends 8% smaller than in the measured structure from which it began. The calculation leaves out thermal and zero-point expansion."]}, "run_times": {"this_property": ["r²SCAN single point, 2 runs (74 atoms): 9 s (16 k-points) and 23 s (60 k-points) on 16 vCPUs (Intel Xeon).", "r²SCAN single point with band energies, 3 runs (74 atoms, 16 k-points): from 23 s (bands at 15 k-points) to 62 s (bands at 67 k-points) on 16 vCPUs (Intel Xeon), summing to 2.3 min.", "r²SCAN+SOC single point with band energies (74 atoms, 16 k-points, with a search for the band edges over many further k-points): 43 s on 16 vCPUs (Intel Xeon).", "Together these used 56 vCPU-minutes."]}}